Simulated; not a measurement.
{"formula": "BeCdSi2P4", "space_group": "I-4", "property": "band gap", "method": {"name": "HSE06, without phonons or spin–orbit coupling, but for the values that name the coupling", "program": "dft", "known_error": "In our tests on 150 semiconductors to which it gave 1 to 4 eV, HSE06 missed the measured gap by 0.3 eV on average, and was up to about 1 eV too narrow in ionic ones."}, "notes": ["HSE06's band edges were sought on its k-mesh, at points where the ground state's bands lie at or near their edges, and where its own levels pointed to a narrower gap. So a place that symmetry doesn't fix is usually taken from those bands, and is only rough.", "Coordinates of k are in the reciprocal axes of the conventional cell."], "structure": {"cell": {"a": 5.375, "c": 10.466}, "sites": [["Be", "2a", 0, 0, 0], ["Cd", "2c", 0, 0.5, 0.25], ["Si", "2b", 0, 0, 0.5], ["Si", "2d", 0, 0.5, 0.75], ["P", "8g", 0.2257, 0.2667, 0.8856]], "relaxed_in": "r²SCAN", "starting_structure": "a calculated one from the Open Quantum Materials Database"}, "values": {"band_gap_eV": 2.05, "gap_type": "indirect, but nearly direct", "valence_top_at": "Γ", "conduction_bottom_at": "near k = (0.14, 0, 1)", "least_direct_gap_eV": 2.07, "least_direct_gap_at": "Γ", "band_gap_with_spin_orbit_eV": 2.02}, "ground_state": {"method": "r²SCAN", "program": "dft", "energy_above_hull_meV_per_atom": 48, "band_gap_eV": 1.63, "magnetic_order": "none"}, "notes_on_the_results": {"notes": ["The gap with spin–orbit coupling is HSE06's, less the 0.03 eV that the coupling takes from the gap in r²SCAN on this structure."]}, "run_times": {"this_property": ["HSE06 single point with band energies (8 atoms, 75 k-points, bands at 3 k-points): 20 s on 16 vCPUs (AMD EPYC).", "r²SCAN+SOC single point with band energies (8 atoms, 75 k-points, with a search for the band edges): 31 s on 16 vCPUs (Intel Xeon).", "Together these used 14 vCPU-minutes.", "Of these, the runs added for a study of the band edges with spin–orbit coupling used 8.3 vCPU-minutes."]}}